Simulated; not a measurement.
{"formula": "Ta3FeRu4", "space_group": "Pmmm", "property": "magnetocrystalline anisotropy and orbital moments", "method": {"name": "r²SCAN with spin–orbit coupling, in the projected form, by second variation, summed by tetrahedra", "program": "dft", "known_error": "On 20 ferromagnetic metals in our tests, given their measured structures and orders, it had the measured easy direction for 16 and the anisotropy constant within a factor of two for 10, but another order can reverse its sign. r²SCAN has no unique form for spins that can tilt. On 60 random magnets with small cells, in the DFT code but with smearing, older PAW data and coarser k-meshes, the spin–orbit part in its multicollinear form, which we trust less, differed from the projected form's by a median of 21%, and had the other sign for 6. In the projected form, second variation came within 10% of self-consistent runs for 56 of the 58 of those that had both."}, "notes": ["With so heavy an element, second variation can be a third off a self-consistent result.", "The anisotropy is for 0 K, and includes the dipolar energy. We haven't tested the orbital moments against measurements.", "An element's sites are numbered as they come in the structure.", "The remaining notes are on the crystal's structure and ground state.", "r²SCAN puts the magnetic metals Cr, Fe and Co too low in energy beside many of their compounds, so one that has been made can seem unstable, most of all where that element is among its competing phases.", "r²SCAN can give a metal moments that are too large, or that the real one lacks, and can choose the wrong order."], "values": {"anisotropy_constant_MJ_per_m3": 0.35, "anisotropy_energy_meV_per_magnetic_atom": 0.27, "easy_axis": "a", "hard_axis": "c", "direction_is_clear_of_the_k_point_error": true, "orbital_moments_μB": {"spins along a": {"Fe": 0.073, "Ru3": 0.013}, "spins along b": {"Fe": 0.065, "Ru3": 0.02}}}, "structure": {"cell": {"a": 3.256, "b": 4.297, "c": 8.635}, "sites": [["Ta", "1a", 0, 0, 0], ["Ta", "2r", 0, 0.5, 0.2674], ["Fe", "1c", 0, 0, 0.5], ["Ru", "1f", 0.5, 0.5, 0], ["Ru", "1h", 0.5, 0.5, 0.5], ["Ru", "2s", 0.5, 0, 0.2481]], "relaxed_in": "r²SCAN", "starting_structure": "a calculated one from the Alexandria database"}, "ground_state": {"method": "r²SCAN", "program": "dft", "energy_above_hull_meV_per_atom": 35, "magnetic_order": "antiferromagnetic"}, "notes_on_the_results": {"notes": ["In the calculated order, spins are parallel out to 3.26 Å, and opposed in all of the Fe–Fe pairs at 4.30 Å and in all at 5.39 Å. The real crystal's pattern can be another.", "Spin–orbit coupling is added to the collinear state by second variation. In r²SCAN the spin moments within atomic spheres are Fe ±3.20, Ru3 ±0.40 μB. The magnetic atoms are taken to be those of Fe.", "The easiest direction is a. Spins along b cost 0.266 meV per magnetic atom more, and along c, the hardest, 0.307. The barrier between the first two is K = 0.352 MJ/m³, to within about 0.035 from the k-points and how they are summed.", "In meV per magnetic atom, the energy along b less that along a is made of +0.220 from spin–orbit coupling in second variation with smearing, −0.053 from removing the smearing and +0.099 from the dipolar fields between the atoms (without a sample's shape). Half the change in each element's spin–orbit energy is Ta −0.080, Fe +0.032, Ru +0.323. That splits what two elements cause together equally between them, and would add up to the first part if second order were exact.", "Orbital moments are means over a site's atoms, projected on orthogonalised (Löwdin) atomic orbitals, in second variation, and positive where parallel to the atom's spin.", "The dipolar part is summed over the spin density of the run without spin–orbit coupling. It leaves out each atom's field on itself, taking an atom to be all the points that lie nearest to it. With touching spheres as the atoms, it would be +0.100 meV per magnetic atom, in place of +0.099.", "In its projected form, r²SCAN sees the spin density only along the direction that is being tested, so a tilt of the spins away from that direction has no exchange field.", "The finest k-mesh has 1,296 points. The directions' energies are summed on it by tetrahedra, which have no smearing but converge more slowly with the k-mesh. The density, the spin and orbital moments and the elements' shares have a Gaussian smearing of 0.1 eV. The PAW data and the cutoff, of 561 eV, are the defaults of the DFT code."]}, "run_times": {"this_property": ["r²SCAN single point (16 atoms, 162 k-points, spin-polarised): 40 s on 8 vCPUs (Intel Xeon).", "NumPy and SciPy, dipolar sum over the spin density: 7 s on 8 vCPUs (Intel Xeon).", "r²SCAN single point with force-theorem magnetic anisotropy, continued from the converged state (16 atoms, 162 k-points, 1,296-point k-mesh for the non-self-consistent bands, spin-polarised): 7.3 min on 8 vCPUs (Intel Xeon).", "Together these used 64 vCPU-minutes."]}}